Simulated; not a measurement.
{"series": "Guests making the same hops into vacancies of amorphous WSi₂, in which only the guest changes", "guest": "Nb", "host": "amorphous WSi₂", "what": "One Nb atom on a site of W, hopping into a vacancy of that site's element beside it. A real glass needn't diffuse by vacancies, which can close up, above all when it's warm.", "method": "Plane-wave PAW DFT in our DFT code, in neutral cells at the host's own lattice, with a Gaussian smearing of 0.1 eV and no vibrational terms. r²SCAN relaxed the atoms to about 0.025 eV/Å, and ran climbing-image elastic bands to 0.06, at the one k-point (¼, ¼, ¼) and without the program's default test that a top has only one unstable direction. Its energies are single points with a search for lower electronic states, on a shifted 2×2×2 mesh, with a smooth cutoff centred on 510 eV, and are extrapolated to no smearing. PBEsol and RPBE have the same structures, scaled to the host's volume in that functional, with no relaxation or search of their own, so a very low barrier can come out negative. They start from r²SCAN's state, or for a foreign guest from V to Ni afresh, with a moment on it.", "search": "The learned potential PET-MAD-S 1.6 tried 24 random vacancies, each with up to three of its nearest like atoms. 23 stayed open at both ends of a hop with a barrier, and each took its easiest such hop. r²SCAN ran 12 of them for the host's own atom, and these are among those that it confirmed. So they aren't a fair sample of all its sites, and probably favour that atom over a guest. A guest starts from that atom's band. The potential also relaxed three bowed paths for it, and r²SCAN ran the lowest that went another way, if that was about as low. Other neighbours' hops, and the vacancy's way back round the guest, weren't tried.", "definitions": "The substitution energy is that of exchanging a host atom for the guest, with both elements as reservoirs. It and the binding count from any lower state to which the host relaxed once its atom was put back (host_settled_by_eV). A vacancy's formation energy is against its own element too. The binding is positive where the guest makes the vacancy cheaper to form. The barrier is the path's top over its start. The activation over the host's own atom is the guest's barrier, less that atom's on the same hop and less the binding. An element's reference is its crystal, relaxed in each functional: body-centred cubic Nb; body-centred cubic W. A rate is (kT/h) exp(−barrier/kT), with that prefactor assumed, for a guest that is already at the start. It ignores the hop back, and so is no rate of diffusion. Neighbours lie within 0.45 Å of the sum of the two covalent radii. Charges and volumes are Bader's, and are null where the program warned of unstable basins at or beside the guest, and for Be, whose charges proved erratic. Moments are Hirshfeld's, and in a host that is otherwise no magnet a small one on the cell alone may be an artefact. atoms_near lists those within 3.6 Å of the guest, by their x, y and z from it in Å. band is at the one k-point, and gives each image's distance of the guest from its start in Å, and its energy in eV. Of the other bands, an unfinished one was usually stopped as too high, so its top is no saddle, and one to no well ends under 0.05 eV below its top. band's_warnings are the program's own codes. estimated_change_at_a_relaxed_volume_eV comes from the pressures and the bulk modulus, and isn't included in any value.", "lab_check": "This sort of host hasn't been checked. In metallic glasses, changes between guests in the main method's mean activation over the host's own atom missed those in measured activation energies of diffusion by 105% of their size.", "known_errors": "Sites differ, and one guest's barriers in one host scatter by a median 60% of their mean. A missed path leaves a barrier too high. Twice as many bowed paths from another seed moved 48 barriers by a mean of 0.000 eV (0.0% of their mean size). Going from the one k-point to the mesh moved 1309 barriers of voids and vacancies by a mean of 0.05 eV (5% of their mean size), and a 3×3×3 mesh then moved 16 voids' barriers by a mean of 0.02 eV (1% of their mean size). VASP's r²SCAN, on the same structures, differed from 23 barriers by a mean of 0.005 eV (0.5% of their mean size). The test of a top's order left 13 voids' barriers unchanged, 12 of them in metallic glasses. Three more, in trial cells of nitrides, gave no comparison, as the repeat found a lower start. No larger cell was tried.", "the_host": {"cells": "3 periodic cells with no surface, chosen from four or five for a low energy and no strong Bragg peak, though so small a cell can be partly ordered or demixed. Learned potentials quenched them from the melt (NEP89, under 1 GPa, at about 2 and 10 K/ps). The learned PET-MAD-S 1.6 annealed each briefly and kept whichever of 580 or more local disturbances, swaps of unlike atoms among them, lowered it, and r²SCAN relaxed it to about zero stress. Such a glass can still settle further, and a deposited film can be more porous, less pure or crystalline.", "atoms_in_a_cell": {"Si": 72, "W": 36}, "in_r²SCAN_without_spin": {"density_g_cm3": 9.02, "one_cell's_rough_bulk_modulus_GPa": 180, "states_at_the_Fermi_level_per_eV_and_atom": 0.32, "mean_Bader_charges_e": {"Si": -0.1, "W": 0.2}}}, "over_the_hops": {"on_W_sites": {"substitution_energy_eV": {"count": 4, "mean": {"r²SCAN": -0.6, "PBEsol": -0.57, "RPBE": -0.59}, "r²SCAN's_range": [-1.03, -0.37], "r²SCAN's_standard_error": 0.15, "methods'_agreement_beyond_0.05_eV": {"on_each_member's_sign": {"agree": 4, "disagree": 0}, "on_each_pair's_order": {"agree": 5, "disagree": 0, "too_close_to_tell": 1}}}, "binding_to_the_vacancy_eV": {"count": 4, "mean": {"r²SCAN": -0.08, "PBEsol": -0.08, "RPBE": -0.08}, "r²SCAN's_range": [-0.23, 0.02], "r²SCAN's_standard_error": 0.06, "methods'_agreement_beyond_0.05_eV": {"on_each_member's_sign": {"agree": 2, "disagree": 0, "too_close_to_tell": 2}, "on_each_pair's_order": {"agree": 5, "disagree": 0, "too_close_to_tell": 1}}}, "barrier_eV": {"count": 4, "mean": {"r²SCAN": 1.63, "PBEsol": 1.69, "RPBE": 1.6}, "r²SCAN's_range": [0.94, 1.89], "r²SCAN's_standard_error": 0.23, "methods'_agreement_beyond_0.05_eV": {"on_each_member's_sign": {"agree": 4, "disagree": 0}, "on_each_pair's_order": {"agree": 3, "disagree": 1, "too_close_to_tell": 2}}}, "activation_over_the_host's_own_atom_eV": {"count": 4, "mean": {"r²SCAN": -0.64, "PBEsol": -0.58, "RPBE": -0.56}, "r²SCAN's_range": [-1.07, -0.26], "r²SCAN's_standard_error": 0.17, "methods'_agreement_beyond_0.05_eV": {"on_each_member's_sign": {"agree": 4, "disagree": 0}, "on_each_pair's_order": {"agree": 5, "disagree": 1}}}}}, "hops": [{"hop": 1, "cell": 1, "between_sites_of": "W", "barrier_eV": {"r²SCAN": 1.89, "PBEsol": 1.92, "RPBE": 1.89}, "end_over_start_eV": {"r²SCAN": 0.75, "PBEsol": 0.72, "RPBE": 0.74}, "substitution_energy_eV": {"r²SCAN": -0.42, "PBEsol": -0.42, "RPBE": -0.44}, "binding_to_the_vacancy_eV": {"r²SCAN": -0.13, "PBEsol": -0.11, "RPBE": -0.11}, "activation_over_the_host's_own_atom_eV": {"r²SCAN": -1.07, "PBEsol": -0.84, "RPBE": -0.85}, "barrier_of_the_host's_own_atom_eV": {"r²SCAN": 3.1, "PBEsol": 2.87, "RPBE": 2.85}, "vacancy's_formation_energy_with_no_guest_eV": {"PBEsol": 0.67, "RPBE": 0.39}, "log10_of_the_hop's_rate_per_s": {"100 °C": {"r²SCAN": -12.7, "PBEsol": -13.1, "RPBE": -12.6, "spread": 0.5}, "400 °C": {"r²SCAN": -1.0, "PBEsol": -1.3, "RPBE": -1.0, "spread": 0.3}}, "in_r²SCAN": {"with_no_vacancy": {"distance_from_the_site_Å": 0.0, "neighbours": {"Si": {"count": 9, "shortest_Å": 2.53, "mean_Å": 2.62}, "W": {"count": 2, "shortest_Å": 2.94, "mean_Å": 3.18}}, "charge_e": 0.88, "volume_Å³": 13.4, "moment_μB": 0.0}, "at_the_start": {"neighbours": {"Si": {"count": 9, "shortest_Å": 2.53, "mean_Å": 2.61}, "W": {"count": 1, "shortest_Å": 3.43, "mean_Å": 3.43}}, "charge_e": 0.83, "volume_Å³": 14.1, "moment_μB": 0.0, "atoms_near": "Si -0.49 0.46 -2.45; Si -1.21 1.64 1.52; Si -0.55 -2.31 -0.93; Si -2.38 0.62 -0.80; Si 0.65 2.24 -1.14; Si -1.30 -1.12 1.98; Si 2.07 0.69 1.47; Si 1.08 -2.07 1.28; Si 2.46 0.54 -1.23; W -2.97 -1.70 0.18"}, "at_the_top": {"neighbours": {"Si": {"count": 11, "shortest_Å": 2.49, "mean_Å": 2.83}, "W": {"count": 2, "shortest_Å": 3.55, "mean_Å": 3.61}}, "charge_e": 0.99, "volume_Å³": 15.1, "moment_μB": 0.0, "atoms_near": "Si -1.69 -1.79 -0.36; Si 1.26 1.53 1.60; Si 1.86 1.27 -1.40; Si -1.31 0.96 -2.18; Si -0.12 -0.32 2.74; Si -0.08 2.66 -0.99; Si -2.29 0.37 1.70; Si 0.09 -0.80 -2.85; Si -1.58 2.51 0.87; Si 2.40 -1.20 1.54; Si 1.12 -2.90 0.28; W 3.40 0.87 0.53"}, "moving_most_across_the_top": "the guest", "at_the_end": {"neighbours": {"Si": {"count": 9, "shortest_Å": 2.55, "mean_Å": 2.72}, "W": {"count": 3, "shortest_Å": 3.13, "mean_Å": 3.34}}, "charge_e": 0.92, "volume_Å³": 14.7, "moment_μB": 0.0}, "jump_Å": 2.51, "neighbours_left_behind": 6, "other_atoms_that_moved_over_1_Å": ["Si 1.1", "Si 1.1"], "band": [[0.0, 0.0], [0.0, 0.08], [0.0, 0.35], [0.0, 0.65], [0.1, 0.89], [0.3, 1.15], [1.0, 1.89], [1.9, 1.38], [2.2, 1.0], [2.5, 0.98], [2.5, 0.76]], "moved_with_spin": false, "rise_in_the_cell's_pressure_from_start_to_top_GPa": -0.31, "estimated_change_at_a_relaxed_volume_eV": {"barrier": 0.0}}}, {"hop": 2, "cell": 1, "between_sites_of": "W", "barrier_eV": {"r²SCAN": 1.83, "PBEsol": 2.02, "RPBE": 1.85}, "end_over_start_eV": {"r²SCAN": -1.81, "PBEsol": -1.6, "RPBE": -1.52}, "substitution_energy_eV": {"r²SCAN": -0.59, "PBEsol": -0.57, "RPBE": -0.59}, "binding_to_the_vacancy_eV": {"r²SCAN": 0.01, "PBEsol": -0.01, "RPBE": -0.01}, "activation_over_the_host's_own_atom_eV": {"r²SCAN": -0.5, "PBEsol": -0.4, "RPBE": -0.37}, "barrier_of_the_host's_own_atom_eV": {"r²SCAN": 2.32, "PBEsol": 2.43, "RPBE": 2.23}, "vacancy's_formation_energy_with_no_guest_eV": {"r²SCAN": 2.34, "PBEsol": 2.19, "RPBE": 1.98}, "log10_of_the_hop's_rate_per_s": {"100 °C": {"r²SCAN": -11.9, "PBEsol": -14.4, "RPBE": -12.2, "spread": 2.5}, "400 °C": {"r²SCAN": -0.6, "PBEsol": -2.0, "RPBE": -0.7, "spread": 1.4}}, "in_r²SCAN": {"with_no_vacancy": {"distance_from_the_site_Å": 0.1, "neighbours": {"Si": {"count": 8, "shortest_Å": 2.49, "mean_Å": 2.67}, "W": {"count": 5, "shortest_Å": 2.71, "mean_Å": 2.94}}, "charge_e": 0.87, "volume_Å³": 13.0, "moment_μB": 0.0}, "at_the_start": {"neighbours": {"Si": {"count": 8, "shortest_Å": 2.52, "mean_Å": 2.67}, "W": {"count": 4, "shortest_Å": 2.71, "mean_Å": 2.89}}, "charge_e": 0.86, "volume_Å³": 13.4, "moment_μB": 0.0, "atoms_near": "Si -0.52 1.82 -1.66; Si -1.20 -0.85 -2.05; Si -0.03 -1.89 1.75; Si 1.48 -1.50 -1.52; Si -0.95 2.28 1.02; W 1.21 0.95 2.24; Si -2.36 -1.34 0.39; Si 1.87 0.97 -1.91; Si 1.61 2.42 0.02; W 2.39 -1.44 0.82; W -2.75 0.96 -0.58; W -1.82 0.19 2.36"}, "at_the_top": {"neighbours": {"Si": {"count": 5, "shortest_Å": 2.46, "mean_Å": 2.62}, "W": {"count": 4, "shortest_Å": 2.97, "mean_Å": 3.11}}, "charge_e": 0.9, "volume_Å³": 15.8, "moment_μB": 0.0, "atoms_near": "Si 0.61 -0.48 2.33; Si -0.89 0.63 -2.21; Si -2.41 -0.18 0.50; Si 2.00 -0.18 -1.53; W 2.84 -0.32 0.83; W -1.48 1.28 2.31; W -2.28 2.06 -0.57; Si -2.24 -1.80 -1.35; Si 0.04 -2.91 1.41; Si -0.06 2.94 -1.50; W 1.51 1.99 2.18; Si -0.51 3.27 0.98"}, "moving_most_across_the_top": "the guest", "at_the_end": {"neighbours": {"Si": {"count": 11, "shortest_Å": 2.55, "mean_Å": 2.71}, "W": {"count": 1, "shortest_Å": 3.4, "mean_Å": 3.4}}, "charge_e": 0.9, "volume_Å³": 13.8, "moment_μB": 0.0}, "jump_Å": 3.0, "neighbours_left_behind": 7, "other_atoms_that_moved_over_1_Å": [], "band": [[0.0, 0.0], [0.1, 0.19], [0.1, 0.98], [0.2, 0.87], [0.1, 0.6], [0.0, 0.07], [0.2, 0.39], [1.2, 1.97], [2.2, 0.84], [2.8, -0.96], [3.0, -1.63]], "moved_with_spin": false, "rise_in_the_cell's_pressure_from_start_to_top_GPa": 0.38, "estimated_change_at_a_relaxed_volume_eV": {"barrier": 0.0}}}, {"hop": 3, "cell": 2, "between_sites_of": "W", "barrier_eV": {"r²SCAN": 0.94, "PBEsol": 0.91, "RPBE": 0.85}, "end_over_start_eV": {"r²SCAN": -0.02, "PBEsol": -0.18, "RPBE": -0.12}, "substitution_energy_eV": {"r²SCAN": -1.03, "PBEsol": -0.93, "RPBE": -0.94}, "binding_to_the_vacancy_eV": {"r²SCAN": -0.23, "PBEsol": -0.22, "RPBE": -0.2}, "activation_over_the_host's_own_atom_eV": {"r²SCAN": -0.26, "PBEsol": -0.46, "RPBE": -0.41}, "barrier_of_the_host's_own_atom_eV": {"r²SCAN": 1.42, "PBEsol": 1.6, "RPBE": 1.46}, "vacancy's_formation_energy_with_no_guest_eV": {"PBEsol": 1.51, "RPBE": 1.26}, "log10_of_the_hop's_rate_per_s": {"100 °C": {"r²SCAN": 0.2, "PBEsol": 0.6, "RPBE": 1.4, "spread": 1.2}, "400 °C": {"r²SCAN": 6.1, "PBEsol": 6.3, "RPBE": 6.8, "spread": 0.7}}, "in_r²SCAN": {"with_no_vacancy": {"distance_from_the_site_Å": 0.1, "neighbours": {"Si": {"count": 6, "shortest_Å": 2.54, "mean_Å": 2.67}, "W": {"count": 6, "shortest_Å": 2.74, "mean_Å": 3.04}}, "charge_e": 1.02, "volume_Å³": 13.9, "moment_μB": 0.0}, "at_the_start": {"neighbours": {"Si": {"count": 6, "shortest_Å": 2.5, "mean_Å": 2.61}, "W": {"count": 5, "shortest_Å": 2.89, "mean_Å": 3.13}}, "charge_e": 0.96, "volume_Å³": 14.5, "moment_μB": 0.0, "atoms_near": "Si 1.12 -0.58 -2.16; Si -2.47 -0.02 -0.55; Si -0.45 2.42 0.76; Si 0.00 -2.53 0.63; Si 2.65 -0.24 0.61; Si 0.20 -0.28 2.71; W -1.99 -1.16 1.76; W 1.64 1.73 1.85; W -1.71 2.25 -1.47; W -1.32 -0.65 -2.83; Si 0.72 2.81 -1.54; W -2.00 -2.48 -1.07; Si -2.37 1.54 2.06"}, "at_the_top": {"neighbours": {"Si": {"count": 9, "shortest_Å": 2.6, "mean_Å": 2.82}, "W": {"count": 3, "shortest_Å": 3.17, "mean_Å": 3.31}}, "charge_e": 1.0, "volume_Å³": 15.5, "moment_μB": 0.0, "atoms_near": "Si -1.22 -1.33 1.87; Si -0.94 -2.39 -0.57; Si 2.06 1.32 1.06; Si 0.50 1.62 -2.06; Si 1.52 -2.35 0.47; Si 2.64 -0.68 -0.84; Si -2.47 1.66 -0.08; Si -0.09 -0.71 -2.90; Si 0.98 -1.35 2.69; W -3.00 -0.85 -0.60; W -1.95 0.89 -2.41; Si -0.65 1.30 3.05; W -2.85 0.50 2.04"}, "moving_most_across_the_top": "the guest", "at_the_end": {"neighbours": {"Si": {"count": 8, "shortest_Å": 2.56, "mean_Å": 2.66}, "W": {"count": 3, "shortest_Å": 3.13, "mean_Å": 3.16}}, "charge_e": 0.91, "volume_Å³": 14.7, "moment_μB": 0.0}, "jump_Å": 2.57, "neighbours_left_behind": 6, "other_atoms_that_moved_over_1_Å": [], "band": [[0.0, 0.0], [0.6, 0.42], [1.2, 0.16], [1.3, 0.23], [1.4, 0.37], [1.8, 0.95], [2.5, 0.29], [2.6, 0.06], [2.5, 0.33], [2.5, 0.26], [2.6, 0.04]], "moved_with_spin": false, "rise_in_the_cell's_pressure_from_start_to_top_GPa": -0.09, "estimated_change_at_a_relaxed_volume_eV": {"barrier": 0.0}}}, {"hop": 4, "cell": 3, "between_sites_of": "W", "barrier_eV": {"r²SCAN": 1.86, "PBEsol": 1.89, "RPBE": 1.82}, "end_over_start_eV": {"r²SCAN": -0.79, "PBEsol": -0.59, "RPBE": -0.63}, "substitution_energy_eV": {"r²SCAN": -0.37, "PBEsol": -0.38, "RPBE": -0.4}, "binding_to_the_vacancy_eV": {"r²SCAN": 0.02, "PBEsol": 0.02, "RPBE": 0.02}, "activation_over_the_host's_own_atom_eV": {"r²SCAN": -0.72, "PBEsol": -0.6, "RPBE": -0.6}, "barrier_of_the_host's_own_atom_eV": {"r²SCAN": 2.56, "PBEsol": 2.48, "RPBE": 2.4}, "vacancy's_formation_energy_with_no_guest_eV": {"r²SCAN": 1.39, "PBEsol": 1.53, "RPBE": 1.28}, "log10_of_the_hop's_rate_per_s": {"100 °C": {"r²SCAN": -12.2, "PBEsol": -12.7, "RPBE": -11.7, "spread": 1.0}, "400 °C": {"r²SCAN": -0.8, "PBEsol": -1.0, "RPBE": -0.5, "spread": 0.5}}, "in_r²SCAN": {"with_no_vacancy": {"distance_from_the_site_Å": 0.1, "neighbours": {"Si": {"count": 9, "shortest_Å": 2.49, "mean_Å": 2.62}, "W": {"count": 3, "shortest_Å": 3.09, "mean_Å": 3.19}}, "charge_e": 0.85, "volume_Å³": 13.4, "moment_μB": 0.0}, "at_the_start": {"neighbours": {"Si": {"count": 9, "shortest_Å": 2.51, "mean_Å": 2.64}, "W": {"count": 2, "shortest_Å": 3.13, "mean_Å": 3.2}}, "charge_e": 0.85, "volume_Å³": 14.1, "moment_μB": 0.0, "atoms_near": "Si 2.03 -1.18 0.89; Si 0.73 0.49 2.35; Si -2.30 0.23 -1.03; Si 1.46 1.52 -1.47; Si 1.17 -0.81 -2.18; Si -2.28 -0.02 1.38; Si -0.10 -2.60 -0.64; Si -0.92 2.49 -0.83; Si -0.67 -2.30 1.67; W -1.28 -1.39 -2.50; W 2.99 1.16 0.59"}, "at_the_top": {"neighbours": {"Si": {"count": 8, "shortest_Å": 2.37, "mean_Å": 2.68}, "W": {"count": 2, "shortest_Å": 2.94, "mean_Å": 3.11}}, "charge_e": null, "moment_μB": 0.0, "atoms_near": "Si 1.57 -0.45 1.72; Si -0.81 1.52 -1.89; Si -1.59 -0.89 -1.84; Si -2.24 -1.27 0.41; Si 1.47 0.11 -2.21; Si 1.58 1.78 1.39; Si -0.79 -0.65 2.57; W 1.42 2.38 -0.99; Si 2.04 -2.41 -0.07; W 3.25 -0.20 -0.33; Si -2.96 0.86 1.66; Si -1.02 1.77 2.94"}, "moving_most_across_the_top": "the guest", "at_the_end": {"neighbours": {"Si": {"count": 10, "shortest_Å": 2.5, "mean_Å": 2.69}, "W": {"count": 3, "shortest_Å": 3.28, "mean_Å": 3.35}}, "charge_e": 0.92, "volume_Å³": 13.8, "moment_μB": 0.0}, "jump_Å": 2.92, "neighbours_left_behind": 7, "other_atoms_that_moved_over_1_Å": [], "band": [[0.0, 0.0], [0.1, 0.05], [0.3, 0.86], [1.1, 0.21], [0.5, 0.86], [0.1, 0.26], [0.0, 0.03], [0.2, 0.44], [1.6, 1.95], [2.8, -0.36], [2.9, -0.79]], "band's_warnings": ["neb_end_point"], "moved_with_spin": false, "rise_in_the_cell's_pressure_from_start_to_top_GPa": 0.36, "estimated_change_at_a_relaxed_volume_eV": {"barrier": 0.0}}}], "run_times": ["r²SCAN relaxations and elastic bands in our DFT code, for a hop into a vacancy, 4 runs (107 atoms): 31 to 55 s each on one H200.", "searches for lower electronic states, and single points in r²SCAN, PBEsol and RPBE, in our DFT code, 6 runs (107 to 108 atoms): 21 to 77 s each on one H200.", "a search for paths on the learned potential PET-MAD-S 1.6, 4 runs (107 atoms): 696 to 751 s each on 4 vCPUs (AMD EPYC).", "r²SCAN relaxations and elastic bands in our DFT code, for a hop into a vacancy, 4 runs (107 atoms): 28 to 34 s each on one H100.", "searches for lower electronic states, and single points in r²SCAN, PBEsol and RPBE, in our DFT code, 9 runs (107 to 108 atoms): 25 to 103 s each on one H100.", "r²SCAN relaxations in our DFT code, of a guest on the host's site, 4 runs (108 atoms): 86 to 115 s each on 8 vCPUs (AMD EPYC 9755).", "r²SCAN relaxation of an element's crystal in our DFT code, 2 runs (1 atoms): 9 s each on 8 vCPUs (AMD EPYC).", "PBEsol relaxation of an element's crystal in our DFT code, 2 runs (1 atoms): 7 s each on 8 vCPUs (AMD EPYC).", "RPBE relaxation of an element's crystal in our DFT code, 2 runs (1 atoms): 6 to 8 s each on 8 vCPUs (AMD EPYC)."]}